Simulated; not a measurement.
{"formula": "Zr4Zn", "space_group": "I4/m", "property": "electric field gradients and quadrupole couplings", "method": {"name": "r²SCAN", "program": "dft", "known_error": "In our tests on 74 crystals, none a known magnet or with a U, 83 quadrupole couplings lay typically 10% from the measured ones, but small ones can be far off, and in four salts with nearly degenerate d orbitals Fe's Mössbauer splittings were mostly 1.6 to 3 times too large."}, "notes": ["The gradients are for atoms at rest. Vzz is the tensor's principal value of largest size. A coupling is the size of eQVzz/h, for the isotope's tabulated quadrupole moment Q (Stone, IAEA, INDC(NDS)-0833, 2021).", "The gradients are those of the magnetic state, whose order, uneven filling of the orbitals or slight distortion can give a site a gradient or an asymmetry that the structure's symmetry forbids. Where it makes a site's atoms differ, the largest is given. An NQR line leaves out the hyperfine field of that order, which would split it."], "caution": "Some of these results are doubtful; see the notes after them.", "values": {"sites": {"Zr": {"Vzz_1e21_V_per_m2": 3.01, "asymmetry": 0.51, "isotope": "91Zr", "quadrupole_coupling_size_MHz": 12.8, "highest_NQR_line_MHz": 3.67}, "Zn": {"Vzz_1e21_V_per_m2": 0.7, "asymmetry": 0.0, "Vzz_axis": "along c", "isotope": "67Zn", "quadrupole_coupling_size_MHz": 2.05, "highest_NQR_line_MHz": 0.616}}}, "structure": {"cell": {"a": 6.994, "c": 4.358}, "sites": [["Zr", "8h", 0.1909, 0.3816, 0], ["Zn", "2a", 0, 0, 0]], "relaxed_in": "r²SCAN", "starting_structure": "a calculated one from the Alexandria database"}, "ground_state": {"method": "r²SCAN", "program": "dft", "energy_above_hull_meV_per_atom": 78, "magnetic_order": "ferromagnetic", "kind_of_order_is_decided_in_this_method": false}, "notes_on_the_results": {"notes": ["At Zr, a coarser mesh of k-points may change the gradient by up to a quarter, or by 0.04 × 10²¹ V/m² where it is small.", "The remaining notes are on the crystal's structure and ground state.", "Started from a learned potential's guess instead, DFT relaxes the crystal into another form, with space group I4/m and 21.51 Å³ per atom, which is 4 meV per atom lower.", "The magnetic order is undecided, since the lowest states are too close to rank with confidence. DFT often gives a metal weak moments that the real one lacks, so this one's may not be real."]}, "run_times": {"this_property": ["r²SCAN single point with electric field gradients, 2 runs (5 atoms, spin-polarised): 30 s (2,048 k-points) and 54 s (4,000 k-points) on 16 vCPUs (AMD EPYC)."]}}